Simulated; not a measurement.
{"formula": "Ti6CoTe2", "space_group": "P-62m", "property": "plasma frequency and Fermi velocity", "method": {"name": "r²SCAN", "program": "The DFT code and BoltzTraP2 26.3.1", "known_error": "In our tests on 28 metals, its plasma frequencies missed the measured ones by 13% in the median and were mostly too high, most of all in the magnets Fe and FeSn, at 1.7 and 2.6 times the measured."}, "notes": ["BoltzTraP2 interpolated the bands from 120 irreducible k-points. The sums over the Fermi surface are at 300 K, without spin–orbit coupling. The plasma frequency is Drude's, unscreened. All electrons are taken to have one mean free path λ, which isn't calculated. Correlations that make electrons heavier are left out."], "structure": {"cell": {"a": 7.209, "c": 3.447}, "sites": [["Ti", "3f", 0.3972, 0, 0], ["Ti", "3g", 0.7646, 0, 0.5], ["Co", "1a", 0, 0, 0], ["Te", "2d", "1/3", "2/3", 0.5]], "relaxed_in": "r²SCAN", "starting_structure": "a calculated one from the Open Quantum Materials Database"}, "values": {"plasma_frequency_eV": 2.68, "rms_fermi_velocity_1e5_m_per_s": 2.49, "resistivity_times_mean_free_path_1e-16_ohm_m2": 17.4, "lowest_plasma_frequency_eV": 1.4, "highest_plasma_frequency_eV": 4.21, "resistivity_times_mean_free_path_along_best_axis_1e-16_ohm_m2": 7.18, "resistivity_times_mean_free_path_along_worst_axis_1e-16_ohm_m2": 59.7}, "ground_state": {"method": "r²SCAN", "program": "dft", "energy_above_hull_meV_per_atom": 26, "magnetic_order": "none"}, "notes_on_the_results": {"notes": ["The plasma frequency is 1.40 eV in the ab plane and 4.21 along c, with a root mean square of 2.68. On their own k-mesh, these sums have 0.77 states per eV and atom at the Fermi level.", "The resistivity times λ is 59.7 × 10⁻¹⁶ Ω m² in the ab plane and 7.18 along c, with a harmonic mean of 17.4."]}, "run_times": {"this_property": ["r²SCAN single point with band energies, 2 runs (9 atoms, 432 k-points): 29 s (bands at 64 k-points) and 38 s (bands at 120 k-points) on 4 vCPUs (AMD EPYC).", "r²SCAN single point with band energies (9 atoms, 432 k-points, bands at 320 k-points): 25 s on 16 vCPUs (AMD EPYC).", "BoltzTraP2, band interpolation and Boltzmann transport, 2 runs (9 atoms, 10 bands): 5 s (64 irreducible k-points) and 5 s (120 irreducible k-points) on 4 vCPUs (AMD EPYC).", "Together these used 12 vCPU-minutes."]}}